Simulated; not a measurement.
{"series": "Wet etching of SiH₂(GeH₃)–OH, with 3 further water molecules", "what_changes": "the etchant", "about": "These values are gathered from the members' own records, and the series may have further members that aren't given here. A pair of members is compared in the methods that have both. The methods disagree on it if two put it in opposite orders, each by more than any stated margin, and it's otherwise too close to tell if one is within that margin. Signs are counted likewise. A percentage is null where the mean size is within the margin. Agreement between methods doesn't show that they're right.", "quantities": [{"quantity": "the free-energy barrier at 25 °C, in kJ/mol, as the largest rise from the separate reactants, their complex or an intermediate", "methods_and_checks": ["Each cluster is a free molecule, whose name gives the bond that breaks after a dash, or as atoms 1 and 2 of its SMILES, and one step's rate isn't a film's etch rate. The functionals' values are def2-TZVPD single points by PySCF 2.15.1, in SMD water unless another continuum is named, on B3LYP-D4's structures, which a learned potential proposed, and with B3LYP-D4's vibrations. Any CCSD(T) is Psi4 1.11's DLPNO, with MP2's correction to the basis limit and ωB97M-V's solvation. The separate reactants are the cluster alone, and the etchant with its waters, each at 1 mol/L but for water, which is pure. Every method's barrier is along the path whose top is the lowest found by ωB97M-V, though it may start from a minimum beside that path, and every method's highest free energy is on that same path, which needn't be the lowest by the other methods. These calculations missed their check against measurements. ωB97M-V's barriers are 13 kJ/mol (17%) off on average for molecules in water, and order 49 of 53 clearly different pairs rightly, but its differences are about as far off as the measured ones are large. Against films' etch rates it's 27 kJ/mol (30%) off for Si, Ge and their compounds, and 44 (54%) too low for metals' oxides. It orders only 24 of 35 clear pairs of films rightly, and wrongly makes nitride faster than silica in dilute HF, and Ge slower than Si in H₂O₂.", {"for": ["OH⁻", "H₃O⁺ (hydrolysis)", "water, helped by H₃PO₄"], "about": "Water's own path also runs in such a bath, so a barrier above water's doesn't mean that this etchant slows the step."}, {"for": ["H₃O⁺ (hydrolysis)"], "about": "H₃O⁺ has to stay beside the bond, and one of its own few waters attacks, so its barrier is probably higher than in a bath. "}, {"for": ["HF with H₃O⁺"], "about": "The etchant's parts start together, and the cost of bringing them together from a dilute bath is left out."}], "members": [{"member": "OH⁻", "note": "Associative.", "ωB97M-V": 55.7, "PBE0-D3(BJ)": 59.6, "r²SCAN-D4": 54.1, "LC-ωPBE-D3(BJ)": 59.1, "CCSD(T)": 65.5, "ωB97M-V in C-PCM": 51.3}, {"member": "H₃O⁺ (hydrolysis)", "note": "Associative.", "PBE0-D3(BJ)": 49.0, "r²SCAN-D4": 50.0, "LC-ωPBE-D3(BJ)": 50.1, "CCSD(T)": 52.6, "ωB97M-V in C-PCM": 46.8}, {"member": "HF", "note": "Associative.", "ωB97M-V": 58.0, "PBE0-D3(BJ)": 55.4, "r²SCAN-D4": 50.0, "LC-ωPBE-D3(BJ)": 57.4, "CCSD(T)": 71.2, "ωB97M-V in C-PCM": 67.3}, {"member": "F⁻", "note": "Associative. Its record lists a doubt.", "ωB97M-V": 82.8, "PBE0-D3(BJ)": 82.0, "r²SCAN-D4": 78.5, "LC-ωPBE-D3(BJ)": 87.2, "CCSD(T)": 84.7, "ωB97M-V in C-PCM": 90.3}, {"member": "HF with H₃O⁺", "note": "Associative. Its zero leaves out the coming together of HF and H₃O⁺ from a dilute bath, whose free energy is +21 kJ/mol by ωB97M-V at 1 mol/L, from three waters round each.", "ωB97M-V": 45.9, "PBE0-D3(BJ)": 46.9, "r²SCAN-D4": 45.8, "LC-ωPBE-D3(BJ)": 45.5, "ωB97M-V in C-PCM": 53.1}, {"member": "H₃PO₄", "note": "Direct.", "ωB97M-V": 67.4, "PBE0-D3(BJ)": 63.4, "r²SCAN-D4": 60.5, "LC-ωPBE-D3(BJ)": 64.6, "ωB97M-V in C-PCM": 80.5}, {"member": "water, helped by H₃PO₄", "note": "Associative.", "ωB97M-V": 59.1, "PBE0-D3(BJ)": 58.6, "r²SCAN-D4": 59.8, "LC-ωPBE-D3(BJ)": 56.1, "ωB97M-V in C-PCM": 70.5}]}, {"quantity": "the path's highest free energy above the separate reactants at 25 °C, in kJ/mol", "methods_and_checks": ["Each cluster is a free molecule, whose name gives the bond that breaks after a dash, or as atoms 1 and 2 of its SMILES, and one step's rate isn't a film's etch rate. The functionals' values are def2-TZVPD single points by PySCF 2.15.1, in SMD water unless another continuum is named, on B3LYP-D4's structures, which a learned potential proposed, and with B3LYP-D4's vibrations. Any CCSD(T) is Psi4 1.11's DLPNO, with MP2's correction to the basis limit and ωB97M-V's solvation. The separate reactants are the cluster alone, and the etchant with its waters, each at 1 mol/L but for water, which is pure. Every method's barrier is along the path whose top is the lowest found by ωB97M-V, though it may start from a minimum beside that path, and every method's highest free energy is on that same path, which needn't be the lowest by the other methods. These calculations missed their check against measurements. ωB97M-V's barriers are 13 kJ/mol (17%) off on average for molecules in water, and order 49 of 53 clearly different pairs rightly, but its differences are about as far off as the measured ones are large. Against films' etch rates it's 27 kJ/mol (30%) off for Si, Ge and their compounds, and 44 (54%) too low for metals' oxides. It orders only 24 of 35 clear pairs of films rightly, and wrongly makes nitride faster than silica in dilute HF, and Ge slower than Si in H₂O₂.", {"for": ["OH⁻", "H₃O⁺ (hydrolysis)", "water, helped by H₃PO₄"], "about": "Water's own path also runs in such a bath, so a barrier above water's doesn't mean that this etchant slows the step."}, {"for": ["H₃O⁺ (hydrolysis)"], "about": "H₃O⁺ has to stay beside the bond, and one of its own few waters attacks, so its barrier is probably higher than in a bath. "}, {"for": ["HF with H₃O⁺"], "about": "The etchant's parts start together, and the cost of bringing them together from a dilute bath is left out."}], "members": [{"member": "OH⁻", "PBE0-D3(BJ)": 45.4, "r²SCAN-D4": 36.9, "LC-ωPBE-D3(BJ)": 50.6, "CCSD(T)": 49.3, "ωB97M-V in C-PCM": 35.1}, {"member": "H₃O⁺ (hydrolysis)", "PBE0-D3(BJ)": 49.0, "r²SCAN-D4": 50.0, "LC-ωPBE-D3(BJ)": 50.1, "CCSD(T)": 52.6, "ωB97M-V in C-PCM": 46.8}, {"member": "HF", "ωB97M-V": 58.0, "PBE0-D3(BJ)": 55.4, "r²SCAN-D4": 50.0, "LC-ωPBE-D3(BJ)": 57.4, "CCSD(T)": 71.2, "ωB97M-V in C-PCM": 67.3}, {"member": "F⁻", "ωB97M-V": 82.8, "PBE0-D3(BJ)": 82.0, "r²SCAN-D4": 78.5, "LC-ωPBE-D3(BJ)": 87.2, "CCSD(T)": 84.7, "ωB97M-V in C-PCM": 90.3}, {"member": "HF with H₃O⁺", "ωB97M-V": 45.9, "PBE0-D3(BJ)": 46.9, "r²SCAN-D4": 45.8, "LC-ωPBE-D3(BJ)": 45.5, "ωB97M-V in C-PCM": 53.1}, {"member": "H₃PO₄", "ωB97M-V": 67.4, "PBE0-D3(BJ)": 63.4, "r²SCAN-D4": 60.5, "LC-ωPBE-D3(BJ)": 64.6, "ωB97M-V in C-PCM": 80.5}, {"member": "water, helped by H₃PO₄", "ωB97M-V": 59.1, "PBE0-D3(BJ)": 58.6, "r²SCAN-D4": 59.8, "LC-ωPBE-D3(BJ)": 56.1, "ωB97M-V in C-PCM": 70.5}]}, {"quantity": "the free energy of the whole reaction with the neutral reagent, between separate molecules with no explicit water at 25 °C, in kJ/mol", "methods_and_checks": ["Each cluster is a free molecule, whose name gives the bond that breaks after a dash, or as atoms 1 and 2 of its SMILES, and one step's rate isn't a film's etch rate. The functionals' values are def2-TZVPD single points by PySCF 2.15.1, in SMD water unless another continuum is named, on B3LYP-D4's structures, which a learned potential proposed, and with B3LYP-D4's vibrations. Any CCSD(T) is Psi4 1.11's DLPNO, with MP2's correction to the basis limit and ωB97M-V's solvation. The separate reactants are the cluster alone, and the etchant with its waters, each at 1 mol/L but for water, which is pure.", "Against eight measured equilibria, ωB97M-V's net reactions are 28 kJ/mol (109%) too favourable for the four in which HF replaces a borate's OH, and 6 (47%) off on average for the rest.", {"for": ["HF"], "about": "Against the NBS tables (Wagman et al., J. Phys. Chem. Ref. Data 11, Suppl. 2, 1982), ωB97M-V in SMD hydrates a lone HF 14 kJ/mol (43%) too weakly, and a water 4 kJ/mol (16%) too strongly, which by itself makes the side with HF too high."}], "members": [{"member": "HF", "ωB97M-V": -31.9, "PBE0-D3(BJ)": -29.4, "r²SCAN-D4": -32.2, "LC-ωPBE-D3(BJ)": -30.7, "CCSD(T)": -31.5, "ωB97M-V in C-PCM": -28.1}, {"member": "H₃PO₄", "ωB97M-V": 4.0, "PBE0-D3(BJ)": 4.0, "r²SCAN-D4": 6.8, "LC-ωPBE-D3(BJ)": 0.7, "CCSD(T)": 2.2, "ωB97M-V in C-PCM": 6.5}], "agreement": {"margin": 4.0, "all methods": {"on_each_member's_sign": {"agree": 1, "disagree": 0, "too_close_to_tell": 1}, "on_each_pair's_order": {"agree": 1, "disagree": 0}}, "PBE0-D3(BJ) against ωB97M-V": {"on_each_member's_sign": {"agree": 1, "disagree": 0, "too_close_to_tell": 1}, "on_each_pair's_order": {"agree": 1, "disagree": 0}, "mean_difference": 1.25, "mean_absolute_difference_as_percent_of_the_mean_size": 7.0, "mean_absolute_difference_in_changes_between_members_as_percent_of_their_mean_size": 7.0}, "r²SCAN-D4 against ωB97M-V": {"on_each_member's_sign": {"agree": 1, "disagree": 0, "too_close_to_tell": 1}, "on_each_pair's_order": {"agree": 1, "disagree": 0}, "mean_difference": 1.25, "mean_absolute_difference_as_percent_of_the_mean_size": 8.6, "mean_absolute_difference_in_changes_between_members_as_percent_of_their_mean_size": 8.6}, "LC-ωPBE-D3(BJ) against ωB97M-V": {"on_each_member's_sign": {"agree": 1, "disagree": 0, "too_close_to_tell": 1}, "on_each_pair's_order": {"agree": 1, "disagree": 0}, "mean_difference": -1.05, "mean_absolute_difference_as_percent_of_the_mean_size": 12.5, "mean_absolute_difference_in_changes_between_members_as_percent_of_their_mean_size": 12.5}, "CCSD(T) against ωB97M-V": {"on_each_member's_sign": {"agree": 1, "disagree": 0, "too_close_to_tell": 1}, "on_each_pair's_order": {"agree": 1, "disagree": 0}, "mean_difference": -0.7, "mean_absolute_difference_as_percent_of_the_mean_size": 6.1, "mean_absolute_difference_in_changes_between_members_as_percent_of_their_mean_size": 6.1}, "ωB97M-V in C-PCM against ωB97M-V": {"on_each_member's_sign": {"agree": 1, "disagree": 0, "too_close_to_tell": 1}, "on_each_pair's_order": {"agree": 1, "disagree": 0}, "mean_difference": 3.15, "mean_absolute_difference_as_percent_of_the_mean_size": 17.5, "mean_absolute_difference_in_changes_between_members_as_percent_of_their_mean_size": 3.6}}}]}